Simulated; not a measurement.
{"formula": "CsKWS4", "space_group": "P2_1/m", "property": "electric field gradients and quadrupole couplings", "method": {"name": "r²SCAN+rVV10", "program": "dft", "known_error": "In our tests on 74 crystals, 83 quadrupole couplings of various elements lay typically 10% from the measured ones, and within 25% four times in five, though small ones can be far off."}, "notes": ["The gradients are for atoms at rest. Vzz is the tensor's principal value of largest size. A coupling is the size of eQVzz/h, for the isotope's tabulated quadrupole moment Q (Stone, IAEA, INDC(NDS)-0833, 2021). A site's number counts its element's sites in the structure's order.", "Spin–orbit coupling is left out, which can move the gradients at and beside W. In our tests it moved some heavy elements' by next to nothing, and Bi's in Bi₂Se₃ by over half.", "We haven't compared a gradient at W with measurement, so the known error doesn't cover it.", "The remaining notes are on the crystal's structure and ground state.", "The gap in r²SCAN+rVV10 is typically 20 to 30% too narrow, by our tests."], "caution": "Some of these results are doubtful; see the notes after them.", "values": {"sites": {"Cs": {"Vzz_1e21_V_per_m2": 2.12, "asymmetry": 0.38, "isotope": "133Cs", "quadrupole_coupling_size_MHz": 0.175, "highest_NQR_line_MHz": 0.037}, "K": {"Vzz_1e21_V_per_m2": -1.31, "asymmetry": 0.96, "Vzz_axis": "at 15° to its shortest bond (to S)", "isotope": "39K", "quadrupole_coupling_size_MHz": 1.91, "highest_NQR_line_MHz": 1.09}, "W": {"Vzz_1e21_V_per_m2": -2.46, "asymmetry": 0.51}, "S1": {"Vzz_1e21_V_per_m2": 1.39, "asymmetry": 0.39, "isotope": "33S", "quadrupole_coupling_size_MHz": 2.33, "highest_NQR_line_MHz": 1.2}, "S2": {"Vzz_1e21_V_per_m2": 1.08, "asymmetry": 0.77, "isotope": "33S", "quadrupole_coupling_size_MHz": 1.81, "highest_NQR_line_MHz": 0.988}, "S3": {"Vzz_1e21_V_per_m2": -0.33, "asymmetry": 0.61, "isotope": "33S", "quadrupole_coupling_size_MHz": 0.557, "highest_NQR_line_MHz": 0.295}}}, "structure": {"cell": {"a": 6.488, "b": 6.996, "c": 9.776, "beta": 107.14}, "sites": [["Cs", "2e", 0.2289, 0.25, 0.1079], ["K", "2e", 0.8065, 0.25, 0.5075], ["W", "2e", 0.3827, 0.25, 0.7179], ["S", "2e", 0.3022, 0.25, 0.482], ["S", "2e", 0.733, 0.25, 0.8159], ["S", "4f", 0.2426, -0.0032, 0.7867]], "relaxed_in": "r²SCAN+rVV10", "starting_structure": "a calculated one from the Alexandria database"}, "ground_state": {"method": "r²SCAN+rVV10", "program": "dft", "energy_above_hull_meV_per_atom": 0, "magnetic_order": "none"}, "notes_on_the_results": {"notes": ["Where the asymmetry is near 1, Vzz's sign and axis say little."]}, "run_times": {"this_property": ["r²SCAN+rVV10 single point with electric field gradients (14 atoms, 90 k-points): 19 s on 16 vCPUs (Intel Xeon)."]}}